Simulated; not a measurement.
{"film": "TiSi2", "face": "C54-TiSi₂(131)", "precursor": "Ti(CH3CH(CH3)O)4", "co_reactants": ["SiH3Cl"], "about": "A calculated cycle of thermal atomic layer deposition (ALD), in growth on one face of the film itself, so it says nothing of nucleation on another material. Its values are calculated, and use a measurement only where they say so. The precursor and the process may never have been tried, and volatility wasn't calculated. * marks an adsorbed species, (g) a gas and (s) a solid. Formulas show which atoms are joined, and no multiple bonds.", "caveat": "In rev-vdW-DF2's tests of this slab with Cl, CO and an adatom, a finer k-mesh than the energies' moved an energy of adsorption by up to 0.01 eV (0.8%), a wider cell (where the site was the same) by 0.008 eV (0.5%), and more held layers by 0.01 eV (0.7%), where the percentages are of those energies' mean size. By rev-vdW-DF2's static energies this ending would take up more Si even at the film's Si-poor limit, so a lone fragment here binds to a face that would probably be partly covered. The film is taken to be this form of the crystal, though it may grow in another, or be amorphous.", "series": ["Thermal ALD on C54-TiSi₂(131) with SiH3Cl, in which the metal's precursor changes", "Thermal ALD on C54-TiSi₂(131) from Ti(CH3CH(CH3)O)4, in which the co-reactant changes", "Thermal ALD from Ti(CH3CH(CH3)O)4 and SiH3Cl, in which the film or its face changes"], "conditions": "Ti(CH3CH(CH3)O)4 at 10 Pa for 2 s, then SiH3Cl at 100 Pa for 10 s, each followed by 5 s in vacuum.", "method": {"slab": "The slab was cut from the crystal at rev-vdW-DF2's lattice (a = 4.805, b = 8.267, c = 8.541 Å), and is 7.5 Å thick, with its lowest 50% of atoms held and Si and Ti outermost. In rev-vdW-DF2 its surface energy is 10% above that of the lowest face that was tried, (111), at chemical potentials midway between those of the film's equilibria with its two neighbouring solids.", "dft": "Plane-wave PAW DFT in our DFT code. Each adsorbed fragment and each step was calculated alone on a slab about 11 to 14 Å wide. Learned potentials proposed poses and paths, and rev-vdW-DF2 gave the structures and the adsorbates' harmonic vibrations. r²SCAN+rVV10, optB88-vdW and RPBE are single points on those. optB88-vdW is close kin to rev-vdW-DF2, so their agreement shows little. RPBE has no dispersion, and can leave a molecule unbound on those structures, which acts as a false barrier to its landing, so its kinetics means little for bulky precursors.", "network": "The steps were listed by rule: the loss of each ligand, the scissions of small fragments, chosen transfers of H and of ligands, and the ways to volatile products. A step outside that list may be faster. A metal complex or silane that any of our cycles doses is taken only in the pose in which it lands, even where a step makes it on the face. Some have a form that is lower by 0.2 to about 2 eV, so such a step can be far too slow. A larger ligand breaks down only by the one or two routes that a rough search with the learned potential PET-MAD found easiest, and takes H in one order. That choice matters: for one Ru precursor, adding other cycles' carbon fragments cut the growth 7 to 600 times, and the precursor's own deposition thousands of times.", "rates": "Harmonic transition-state theory, on the adsorbates' own modes less a saddle's lowest, with those under 50 cm⁻¹ raised to that, and ideal gases with their full entropy. There's no tunnelling, and equivalent paths count once. Diffusion and a molecule's landing in its adsorbed state are assumed to have no barrier. An atom joins or leaves a solid, with no barrier, as a bare adatom. On a flat face a lone one usually lies well above the solid, so the last ligand may leave more easily at a real step or island. A metal atom can also do so with one of the face's O, as at a kink, and in a further run with one halogen. Either can give etching, which may or may not be real. Where DFT's layers of a compound film's own elements, or of Al or Zn, gather into islands, atoms also pass straight between those and the solids, which can speed etching as well as growth, though a step's values are a lone adatom's. Other atoms first have to leave theirs.", "simulation": "Our own mean-field rate equations, with 15 sites a nm² and nothing fitted to measurements, ran from the clean face for up to 100 cycles. Residues can go on building up for thousands, so even a growth that isn't marked as still changing may later fall, or stop. By-products never return, one with a metal, Si or B but no C or H leaves no faster than its vapour pressure in that functional allows (where it isn't also a reactant, and the calculated solids and 100 Pa of O2 can make it up; RPBE's is often many powers of ten above the others', and can give false etching), and the face keeps its structure. In a cycle, residues stay on top and block the face, and a solid that their chemical potentials favour is only noted. The precursor was also run by itself, on the steps that all its cycles on this face share, and once more with its metal's carbides, nitrides, oxides and phosphides free to grow and one atomic layer of the film within reach. Any carbon of its own can also become graphite, with no barrier, in a third such run, and in no other. In those three its own O, and its N except on a nitride, are crowded as its other fragments are. No other solid has a surface of its own, so the model can miss the growth of an oxide that ends a real window. The cycles ended sooner only where they repeated exactly, or were very slow to integrate. Any others are marked as still changing if their deposit varied by over 5% plus 0.005 atoms a nm² in the last 30, unless they swing. A swing's mean can depend on the time steps. The metal and each calculated compound of the film's two elements can grow, with no barrier to nucleation or to mixing, though a bare metal atom reaches a compound only through its pure solid, and one atomic layer of the earlier film can react in each cycle, or in the whole of a reactant's run by itself. Many windows rest on that depth. Si or B that nothing takes up stays adsorbed, so its dose limits itself by assumption. Bare foreign adatoms that are under 1e-20 a site name no solid, unless the face also holds islands of them, or bare carbon chains.", "crowding": "A fragment's binding weakens as in DFT's layers of it, or of one with the same two or more atoms other than H, and steeply beyond the densest, which a small cell can make too sharp for a large ligand. Any other, and NH3, is raised by the layer's spreading pressure times its van der Waals footprint, and if it's volatile by at most its binding. Any attraction in DFT's layers is left out, unless single atoms gather into islands. A gas with a calculated vapour pressure counts as volatile above 1e-4 Pa, a sharp switch that can itself start or stop the growth. Only this cycle's own layers lend their curves, so another cycle on this face may crowd the same fragment differently. A molecule that may lie on top of the layer takes almost no room, so one that evaporates slowly can pile up past a layer. A metal complex's saddle is raised as its reactants are, and any other by the mean of its two sides. There are no hydrogen bonds between unlike species, so NH3 and H2O are hindered too much. In 5678 of our rev-vdW-DF2 calculations of a fragment or a saddle in a layer of another, made after this rule was chosen, the mean rise was 0.52 eV, and 0.80 eV by this rule, whose mean error was 0.50 eV (77% of the rises' mean size). 40% of those layers were of O, CO, Cl or F, and 75% on pure metals. A full layer can jam, since a step's products need their whole size in it, which can give a false lack of growth. Growth can be very sensitive to those sizes: making one residue 7% smaller cut one cycle's a hundredfold, and giving fragments that differ only in H their own sizes, in place of one, moved some onsets by over 200 K, in several functionals alike. The model also assumes that H crowds only H, that bare metal atoms crowd only each other, that a co-reactant's own O, N, halogen, Si, B, Al or Zn species crowd only each other (but for O beside a halide or oxide precursor), and that all the rest crowd each other. In DFT's layers those groups do crowd each other. The assumption stands in for a real layer's defects and for reactions on top of it, so the groups' amounts can add up to more than a real face holds. One further run has a single group. Where a layer was calculated in two cells, and its lone fragment binds more strongly in the wider one than in the narrower, that gain is left out, as is any smaller repulsion."}, "checks_against_measurements": ["This model missed our pass mark against published processes (70% of each outcome right, and temperatures within 50 K, better than guessing their median and 75% in order). So did an earlier version, whose cases guided its changes. It ran at its own doses, on flat faces, and is fitted to no case, but wasn't built blind to any. Growth counted, self-limited or not, at any temperature that the paper tried, unless one foreign solid stayed favoured. The figures are rev-vdW-DF2's. Its new cases are too few for a pass. Of 6 processes that grew the metal, it grew it in 3, but all of those are just old cases with one more dose. In 6 that grew an oxide or a nitride, it grew no metal, but nothing else either. For 7 precursors, its temperatures of decomposition were a mean 219 K from the published ones (42% of the absolute temperature; +162 K with its sign), or 120 K (23%; +40 K) if their carbon can become graphite, against 85 K for guessing their median. Many of the published ones are only upper bounds, and one is disputed. On the old cases, which are no test of the changes, it grew the metal in 19 of the 24 that did (RPBE in 4, and rev-vdW-DF2 in 2 if every adsorbate crowds every other), and wrongly in 3 of the 11 that didn't. It was off by 78 K (16%; +58 K) in 18 lowest reported temperatures of growth, against 47 K for guessing, and by 267 K (50%; +255 K) in 8 of decomposition, or 126 K (24%; +37 K) with graphite, against 86 K. Temperatures outside 50 to 650 °C count as those ends, and without graphite 9 of the 15 precursors didn't decompose below 650 °C. Most of the processes that grew the metal burn the ligands of Ru, Rh or Ir, and none confirms the model's growth from a chloride, or of a silicide or an aluminide.", "The model also missed our pass mark on published processes for Co, Cu, Ni, Pt, W and four nitrides, with no silicide or aluminide among them. They were listed beforehand, but the model was then changed after runs on closely related cycles, and a few weren't calculated. In rev-vdW-DF2 it grew the metal in 13 of 15 that did (7 if every adsorbate crowds every other, and 4 in RPBE), though two of those were only a Cu precursor's own decomposition. The count stayed at 13 until more of nitrogen's steps were added, which made it 14, but that came after these results had been seen, so the gain is no test. It grew the metal in just 2 of 12 more that had been set aside as poorer tests. It grew a conducting nitride in 2 of 10 that did, and only from 450 °C. Of 28 that gave an oxide, another nitride or nothing, it wrongly grew the conductor in 11 (4 with that crowding), and nothing in 14. With O₂ or O₃ as the only co-reactant, all 12 processes of Co, Cu, Ni and W really gave oxides, but it gave the metal in 7. It was off by a mean 122 K (23% of the absolute temperature; +89 K with its sign) in 11 lowest reported temperatures of growth, most of all on the nitrides, against 79 K for guessing their median. In 11 temperatures of decomposition, many only bounds and none on Cu or Ni, it was off by 264 K (51%; +264 K), or 135 K (26%; +84 K) with graphite, against 66 K. Those figures count as 650 °C the 2 that didn't grow below that, and the 7 that didn't decompose (1 with graphite).", "Against the tabulated enthalpies of 26 whole reactions of 12 precursors (halides, carbonyls and RuO₄), for each molecule of precursor, the mean absolute error was 1.57 eV (47% of the mean size) in rev-vdW-DF2, 1.59 (47%) in r²SCAN+rVV10, 1.94 (57%) in optB88-vdW and 1.76 (52%) in RPBE. Every one was too far uphill in every method, so the methods' spread doesn't show this error. VASP repeated three of them in all but RPBE, and was a further 0.05 to 0.36 eV uphill (2% to 13% of the error). In rev-vdW-DF2, 93 differences between them of over 0.3 eV (5.1 on average) were 15% off, and 95% had the right sign. So rev-vdW-DF2 missed our pass mark (0.5 eV and 15%). For 3 that burn two precursors' ligands, the mean absolute error was 5.53 eV (8.9% of the mean size) in rev-vdW-DF2, 4.46 (7.1%) in r²SCAN+rVV10, 5.67 (9.1%) in optB88-vdW and 4.88 (7.8%) in RPBE. So rev-vdW-DF2 missed our pass mark (the same).", "Against 15 barriers of small molecules on Ru, Rh, Ir and NiAl, derived from measurements (three are those of functionals that match molecular beams, one of them RPBE), the mean absolute error was 0.41 eV (46% of the mean size) in rev-vdW-DF2, 0.50 (55%) in r²SCAN+rVV10, 0.35 (39%) in optB88-vdW and 0.16 (18%) in RPBE. On average rev-vdW-DF2 put the 7 from the gas 0.56 eV (77%) too low, the 5 splittings on the surface 0.29 eV (31%) too low and the 3 recombinations 0.28 eV (22%) too high. In rev-vdW-DF2, 29 differences between them of over 0.2 eV (0.87 on average) were 58% off, and 86% had the right sign. So rev-vdW-DF2 missed our pass mark (0.2 eV and 25%, with differences under 50% off and 85% right in sign). RPBE met it. Trends between faces are barely tested. No measured case had a halogen, a precursor or a large ligand, or was on Mo or a silicide.", "Against 9 binding energies of H, O and small molecules on Ru, Rh and Ir, derived from measurements, the mean absolute error was 0.33 eV (29% of the mean size) in rev-vdW-DF2, 0.49 (43%) in r²SCAN+rVV10, 0.33 (29%) in optB88-vdW and 0.29 (25%) in RPBE. In rev-vdW-DF2, all of them were too strong. RPBE's error is mostly that of NH₃ and two alkanes, which it binds too weakly or not at all. In rev-vdW-DF2, 7 differences between them of over 0.2 eV (0.61 on average) were 25% off, and 100% had the right sign. So rev-vdW-DF2 missed our pass mark (0.2 eV and 25%, with differences under 50% off and 85% right in sign). Trends between faces are barely tested. No measured case had a halogen, a precursor or a large ligand, or was on Mo or a compound."], "this_network": {"fragments": 88, "steps": {"with a saddle": 124, "with no saddle on their lowest proposed path": 5, "with an estimated top": 1, "dropped, since a fragment of theirs falls apart by itself": 2, "left out for want of a value": 1}, "layers": 17, "left_out": ["SiCl* + H* → HCl* + Si*"]}, "how_steps_are_given": "Each functional's list is the reaction energy and the barrier (electronic, in eV), and log10 of the rate constant per second at 200, 300 and 400 °C. All are for the bare face, and count from reactants that lie apart, so crowding changes them. A rate is the constant times each reactant's coverage, and a landing's is for one site at its dose's pressure. The bonds and the prefactor are rev-vdW-DF2's, and the prefactor goes with the electronic barrier at 300 °C. The lists of fastest steps rank only scissions, chosen transfers and desorption, and not additions or most other reverse steps, which may be faster.", "cycle": {"simulation": "rev-vdW-DF2's at 400 °C", "outcome": "no growth of TiSi2, with solid SiC favoured", "route": "A closed route for one unit of film, which doesn't run at any useful rate. It's pieced together from the commonest steps in any of that simulation's cycles, with a preference for taking up a co-reactant and for ordinary by-products.", "net": {"reaction": "Ti(CH3CH(CH3)O)4(g) + 2 SiH3Cl(g) → TiSi2(s) + 4 CH3C(CH3)O(g) + 4 H2(g) + 2 HCl(g)", "electronic energy, and free energy at 200, 300 and 400 °C with each gas at 1 bar, in eV": {"rev-vdW-DF2": [6.66, 1.15, 0.16, -0.82], "r²SCAN+rVV10": [7.4, 1.88, 0.9, -0.09], "optB88-vdW": [7.33, 1.81, 0.83, -0.15], "RPBE": [5.75, 0.24, -0.74, -1.73]}, "agreement": "The functionals disagree on the sign at 300 °C, where they differ by up to 1.64 eV, or 249% of its mean size.", "by_other_methods": {"about": "Enthalpy at 298 K, partly from measurement. The gases and the solid's free atoms are in each method, in Gaussians, with rev-vdW-DF2's vibrations. The atoms condense by their elements' measured enthalpies of sublimation (CRC Handbook, 2000), and a compound forms from its elements in rev-vdW-DF2. It has no spin–orbit coupling, whose lowering of a heavy atom would put deposition further downhill. No rate or simulation uses it. Against the tabulated enthalpies of 12 reductions of gaseous halides and oxides by H₂, the mean absolute error was 0.46 eV (20% of the mean size) in ωB97M-V, 0.55 (23%) in ωB97M(2) and 0.35 (15%) in CCSD(T). So ωB97M-V missed our pass mark (0.5 eV and 15%). On the 26 reactions by which the slabs' methods were checked, the mean absolute error was 0.72 eV (21% of the mean size) in ωB97M-V, 0.85 (25%) in ωB97M(2) and 0.32 (9.4%) in CCSD(T). On the 3 that burn ligands, the mean absolute error was 1.68 eV (2.7% of the mean size) in ωB97M-V, 1.68 (2.7%) in ωB97M(2) and 0.32 (2.1%) in CCSD(T) (on the 1 that gave a value). No scored case had Rh or Ir.", "enthalpy_at_25_°C_eV": {"ωB97M-V": 5.54, "ωB97M(2)": 5.86}}}, "doses": [{"dose": "Ti(CH3CH(CH3)O)4", "sum": "Ti(CH3CH(CH3)O)4(g) + 2 Si* → TiSi2(s) + 4 CH3C(CH3)O(g) + 2 H2(g)", "steps": [{"step": "Ti(CH3CH(CH3)O)4(g) → Ti(CH3CH(CH3)O)4*", "rev-vdW-DF2": [-3.74, 0.0, 3.7, 3.6, 3.6], "r²SCAN+rVV10": [-4.0, 0.0, 3.7, 3.6, 3.6], "optB88-vdW": [-4.01, 0.0, 3.7, 3.6, 3.6], "RPBE": [-1.05, 0.0, 3.7, 3.6, 2.7]}, {"step": "Ti(CH3CH(CH3)O)4* → Ti(CH3CH(CH3)O)3* + CH3CH(CH3)O*", "rev-vdW-DF2": [-1.42, 0.15, 11.1, 11.4, 11.6], "r²SCAN+rVV10": [-1.41, 0.21, 10.5, 10.9, 11.2], "optB88-vdW": [-1.36, 0.17, 11.0, 11.3, 11.5], "RPBE": [-1.82, 0.02, 12.5, 12.5, 12.6], "bonds_at_the_saddle": "Ti–O 2.78 Å", "log10_prefactor": 12.8}, {"step": "Ti(CH3CH(CH3)O)3* → Ti(CH3CH(CH3)O)2* + CH3CH(CH3)O*", "rev-vdW-DF2": [0.25, 1.35, -1.8, 0.7, 2.5], "r²SCAN+rVV10": [0.28, 1.45, -2.8, -0.1, 1.8], "optB88-vdW": [0.28, 1.35, -1.8, 0.7, 2.5], "RPBE": [0.24, 1.44, -2.7, -0.1, 1.8], "bonds_at_the_saddle": "Ti–O 2.70 Å", "log10_prefactor": 12.6}, {"step": "Ti(CH3CH(CH3)O)2* → Ti(CH3CH(CH3)O)(CH3C(CH3)O)* + H*", "rev-vdW-DF2": [0.41, 0.91, 4.2, 5.6, 6.6], "r²SCAN+rVV10": [0.45, 0.96, 3.7, 5.2, 6.3], "optB88-vdW": [0.43, 0.99, 3.4, 4.9, 6.0], "RPBE": [0.55, 1.11, 2.1, 3.9, 5.2], "bonds_at_the_saddle": "C–H 1.65 Å", "log10_prefactor": 13.6}, {"step": "Ti(CH3CH(CH3)O)(CH3C(CH3)O)* → Ti(CH3CH(CH3)O)* + CH3C(CH3)O*", "rev-vdW-DF2": [1.02, 1.92, -6.4, -2.8, -0.3], "r²SCAN+rVV10": [1.15, 2.02, -7.6, -3.8, -1.1], "optB88-vdW": [1.05, 1.87, -5.9, -2.4, 0.0], "RPBE": [1.08, 1.78, -5.0, -1.6, 0.7], "bonds_at_the_saddle": "Ti–O 3.25 Å", "log10_prefactor": 14.0}, {"step": "Ti(CH3CH(CH3)O)* → Ti* + CH3CH(CH3)O*", "rev-vdW-DF2": [0.6, 0.69, 5.5, 6.8, 7.8], "r²SCAN+rVV10": [0.67, 0.76, 4.9, 6.3, 7.3], "optB88-vdW": [0.58, 0.67, 5.8, 7.1, 7.9], "RPBE": [0.51, 0.57, 6.8, 7.9, 8.6], "bonds_at_the_saddle": "Ti–O 3.16 Å", "log10_prefactor": 12.9}, {"step": "CH3CH(CH3)O* → CH3C(CH3)O* + H*", "times": "3", "rev-vdW-DF2": [0.44, 1.1, 2.9, 4.7, 5.9], "r²SCAN+rVV10": [0.49, 1.12, 2.7, 4.5, 5.8], "optB88-vdW": [0.48, 1.14, 2.5, 4.3, 5.6], "RPBE": [0.81, 1.25, 1.3, 3.4, 4.8], "bonds_at_the_saddle": "C–H 1.90 Å", "log10_prefactor": 14.3}, {"step": "CH3C(CH3)O* → CH3C(CH3)O(g)", "times": "4", "rev-vdW-DF2": [2.02, 2.02, -2.3, 1.3, 3.8], "r²SCAN+rVV10": [2.11, 2.11, -3.2, 0.6, 3.2], "optB88-vdW": [2.1, 2.1, -3.1, 0.6, 3.2], "RPBE": [0.98, 0.98, 8.8, 10.5, 11.6], "log10_prefactor": 19.1}, {"step": "2 H* → H2*", "times": "2", "rev-vdW-DF2": [0.09, 0.53, 7.7, 8.7, 9.4], "r²SCAN+rVV10": [0.08, 0.51, 8.0, 8.9, 9.5], "optB88-vdW": [0.07, 0.58, 7.2, 8.2, 9.0], "RPBE": [0.02, 0.5, 8.0, 8.9, 9.6], "bonds_at_the_saddle": "H–H 1.12 Å", "log10_prefactor": 13.3}, {"step": "H2* → H2(g)", "times": "2", "rev-vdW-DF2": [0.39, 0.39, 10.4, 10.9, 11.3], "r²SCAN+rVV10": [0.43, 0.43, 9.9, 10.5, 11.0], "optB88-vdW": [0.38, 0.38, 10.4, 11.0, 11.3], "RPBE": [0.17, 0.17, 12.7, 12.8, 12.9], "log10_prefactor": 14.3}, {"step": "Ti* → Ti(s)", "reaction_energy_eV": {"rev-vdW-DF2": -0.28, "r²SCAN+rVV10": -0.21, "optB88-vdW": -0.27, "RPBE": -0.27}}, {"step": "1/2 Ti(s) + Si* → 1/2 TiSi2(s)", "times": "2", "reaction_energy_eV": {"rev-vdW-DF2": -0.21, "r²SCAN+rVV10": -0.22, "optB88-vdW": -0.13, "RPBE": -0.18}}]}, {"dose": "SiH3Cl", "sum": "2 SiH3Cl(g) → 2 H2(g) + 2 HCl(g) + 2 Si*", "steps": [{"step": "SiH3Cl(g) → SiH3Cl*", "times": "2", "rev-vdW-DF2": [-1.58, 0.0, 5.0, 5.0, 4.9], "r²SCAN+rVV10": [-1.61, 0.0, 5.0, 5.0, 4.9], "optB88-vdW": [-1.51, 0.0, 5.0, 5.0, 4.9], "RPBE": [-0.7, 0.0, 5.0, 5.0, 4.9]}, {"step": "SiH3Cl* → SiH2Cl* + H*", "times": "2", "rev-vdW-DF2": [-0.27, 0.02, 13.0, 13.1, 13.1], "r²SCAN+rVV10": [-0.38, 0.01, 13.0, 13.1, 13.1], "optB88-vdW": [-0.2, 0.03, 13.0, 13.0, 13.0], "RPBE": [-0.37, 0.01, 13.0, 13.1, 13.1], "bonds_at_the_saddle": "Si–H 1.91 Å", "log10_prefactor": 13.2}, {"step": "SiH2Cl* → SiHCl* + H*", "times": "2", "rev-vdW-DF2": [-0.27, 0.35, 10.2, 10.8, 11.2], "r²SCAN+rVV10": [-0.26, 0.39, 9.8, 10.4, 10.9], "optB88-vdW": [-0.25, 0.38, 9.9, 10.5, 10.9], "RPBE": [-0.1, 0.35, 10.2, 10.8, 11.2], "bonds_at_the_saddle": "Si–H 2.16 Å", "log10_prefactor": 13.9}, {"step": "SiHCl* → SiCl* + H*", "times": "2", "note": "In DFT further bonds parted beyond its top.", "rev-vdW-DF2": [0.33, 0.37, 9.5, 10.2, 10.6], "r²SCAN+rVV10": [0.37, 0.49, 8.3, 9.2, 9.8], "optB88-vdW": [0.33, 0.38, 9.4, 10.1, 10.5], "RPBE": [0.2, 0.4, 9.2, 9.9, 10.4], "bonds_at_the_saddle": "Si–H 2.22 Å", "log10_prefactor": 13.4}, {"step": "SiCl* → Cl* + Si*", "times": "2", "rev-vdW-DF2": [-1.02, 0.01, 12.1, 12.1, 12.1], "r²SCAN+rVV10": [-0.97, 0.02, 12.0, 12.0, 12.0], "optB88-vdW": [-1.07, 0.01, 12.1, 12.1, 12.1], "RPBE": [-0.91, 0.02, 12.0, 12.0, 12.1], "bonds_at_the_saddle": "Si–Cl 2.11 Å", "log10_prefactor": 12.2}, {"step": "Cl* + H* → HCl(g)", "times": "2", "note": "No minimum was found for HCl*, whose pieces stand for it.", "rev-vdW-DF2": [2.25, 2.25, -8.7, -4.5, -1.7], "r²SCAN+rVV10": [2.33, 2.33, -9.5, -5.2, -2.3], "optB88-vdW": [2.33, 2.33, -9.5, -5.2, -2.2], "RPBE": [1.76, 1.76, -3.4, -0.2, 2.0], "log10_prefactor": 15.3}, {"step": "2 H* → H2*", "times": "2", "values": "as above"}, {"step": "H2* → H2(g)", "times": "2", "values": "as above"}]}]}, "competing_reactions": {"fastest_steps_of_each_reactant_and_ligand": {"Ti(CH3CH(CH3)O)4*": [{"step": "Ti(CH3CH(CH3)O)4* → Ti(CH3CH(CH3)O)3* + CH3CH(CH3)O*", "values": "as above"}, {"step": "Ti(CH3CH(CH3)O)4* → Ti(CH3CH(CH3)O)3(CH3C(CH3)O)* + H*", "rev-vdW-DF2": [0.19, 1.24, 1.1, 3.1, 4.6], "r²SCAN+rVV10": [0.24, 1.29, 0.6, 2.8, 4.2], "optB88-vdW": [0.26, 1.32, 0.3, 2.5, 4.0], "RPBE": [0.86, 1.54, -2.1, 0.5, 2.3], "bonds_at_the_saddle": "C–H 1.80 Å", "log10_prefactor": 14.1}, {"step": "Ti(CH3CH(CH3)O)4* → Ti(CH3CH(CH2)O)(CH3CH(CH3)O)3* + H*", "rev-vdW-DF2": [0.16, 1.36, -0.8, 1.5, 3.1], "r²SCAN+rVV10": [0.14, 1.42, -1.4, 1.0, 2.6], "optB88-vdW": [0.27, 1.48, -2.0, 0.4, 2.2], "RPBE": [0.59, 1.8, -5.5, -2.4, -0.2], "bonds_at_the_saddle": "C–H 1.66 Å", "log10_prefactor": 13.4}, {"step": "Ti(CH3CH(CH3)O)4* → Ti(CH3CH(CH3)O)4(g)", "rev-vdW-DF2": [3.74, 3.74, -17.5, -10.8, -6.0], "r²SCAN+rVV10": [4.0, 4.0, -20.4, -13.1, -8.0], "optB88-vdW": [4.01, 4.01, -20.4, -13.1, -8.0], "RPBE": [1.05, 1.05, 11.0, 12.8, 13.1], "log10_prefactor": 22.1}], "SiH3Cl*": [{"step": "SiH3Cl* → SiH2Cl* + H*", "values": "as above"}, {"step": "SiH3Cl* → SiH3* + Cl*", "rev-vdW-DF2": [-1.11, 0.21, 10.6, 11.0, 11.2], "r²SCAN+rVV10": [-1.25, 0.2, 10.7, 11.0, 11.3], "optB88-vdW": [-1.12, 0.19, 10.8, 11.1, 11.4], "RPBE": [-1.19, 0.2, 10.6, 11.0, 11.3], "bonds_at_the_saddle": "Si–Cl 3.07 Å", "log10_prefactor": 12.8}, {"step": "SiH3Cl* → SiH3Cl(g)", "rev-vdW-DF2": [1.58, 1.58, -0.1, 2.8, 4.7], "r²SCAN+rVV10": [1.61, 1.61, -0.4, 2.5, 4.5], "optB88-vdW": [1.51, 1.51, 0.7, 3.4, 5.2], "RPBE": [0.7, 0.7, 9.3, 10.5, 11.3], "log10_prefactor": 16.7}], "CH3CH(CH3)O*": [{"step": "CH3CH(CH3)O* → CH3CHCH3* + O*", "rev-vdW-DF2": [-0.91, 1.04, 3.0, 4.7, 6.0], "r²SCAN+rVV10": [-1.08, 0.93, 4.1, 5.6, 6.7], "optB88-vdW": [-0.9, 1.03, 3.0, 4.8, 6.0], "RPBE": [-0.53, 1.34, -0.2, 2.1, 3.7], "bonds_at_the_saddle": "C–O 2.18 Å", "log10_prefactor": 13.9}, {"step": "CH3CH(CH3)O* → CH3C(CH3)O* + H*", "values": "as above"}, {"step": "CH3CH(CH3)O* → CH3CH(CH2)O* + H*", "rev-vdW-DF2": [0.16, 1.33, -0.4, 1.7, 3.2], "r²SCAN+rVV10": [0.14, 1.4, -1.2, 1.1, 2.7], "optB88-vdW": [0.26, 1.37, -0.8, 1.4, 2.9], "RPBE": [0.55, 1.69, -4.2, -1.4, 0.5], "bonds_at_the_saddle": "C–H 1.72 Å", "log10_prefactor": 13.4}]}, "the_precursor_alone": {"about": "One dose and purge of the precursor on the clean face at 400 °C, in rev-vdW-DF2's simulation.", "gases_given_off_less_taken_up_per_nm2": {"H2(g)": 16, "CH3C(CH3)O(g)": 4.0, "Ti(CH3CH(CH3)O)4(g)": -2.1, "CH3CHCH2(g)": 0.49, "C2H2(g)": 0.045}, "left_on_each_nm2": {"C2*": 5.7, "O*": 4.3, "Si*": 2.9}, "one_of_its_routes": "TiSi2(s) + Ti(CH3CH(CH3)O)4(g) → 2 TiSi(s) + 2 CH3C(CH3)O(g) + 8 H2(g) + 3 C2* + 2 O*", "steps": [{"step": "Ti(CH3CH(CH3)O)4(g) → Ti(CH3CH(CH3)O)4*", "values": "as above"}, {"step": "Ti(CH3CH(CH3)O)4* → Ti(CH3CH(CH3)O)3* + CH3CH(CH3)O*", "values": "as above"}, {"step": "Ti(CH3CH(CH3)O)3* → Ti(CH3CH(CH3)O)2* + CH3CH(CH3)O*", "values": "as above"}, {"step": "Ti(CH3CH(CH3)O)2* → Ti(CH3CH(CH2)O)(CH3CH(CH3)O)* + H*", "rev-vdW-DF2": [0.29, 0.83, 4.9, 6.1, 7.0], "r²SCAN+rVV10": [0.32, 0.86, 4.5, 5.9, 6.8], "optB88-vdW": [0.33, 0.9, 4.1, 5.5, 6.5], "RPBE": [0.54, 0.93, 3.8, 5.3, 6.3], "bonds_at_the_saddle": "C–H 1.63 Å", "log10_prefactor": 13.4}, {"step": "Ti(CH3CH(CH2)O)(CH3CH(CH3)O)* → Ti(CH3CH(CH3)O)* + CH3CH(CH2)O*", "rev-vdW-DF2": [0.86, 1.61, -4.2, -1.2, 0.9], "r²SCAN+rVV10": [0.93, 1.76, -5.8, -2.5, -0.2], "optB88-vdW": [0.93, 1.58, -3.9, -1.0, 1.1], "RPBE": [0.84, 1.64, -4.6, -1.5, 0.6], "bonds_at_the_saddle": "Ti–O 3.86 Å", "log10_prefactor": 12.9}, {"step": "Ti(CH3CH(CH3)O)* → Ti(CH3CH(CH2)O)* + H*", "rev-vdW-DF2": [0.36, 0.6, 7.5, 8.4, 9.0], "r²SCAN+rVV10": [0.29, 0.62, 7.3, 8.2, 8.9], "optB88-vdW": [0.35, 0.64, 7.1, 8.0, 8.7], "RPBE": [0.39, 0.68, 6.6, 7.6, 8.3], "bonds_at_the_saddle": "C–H 1.49 Å", "log10_prefactor": 13.6}, {"step": "Ti(CH3CH(CH2)O)* → Ti* + CH3CH(CH2)O*", "rev-vdW-DF2": [0.4, 0.87, 2.7, 4.3, 5.5], "r²SCAN+rVV10": [0.52, 1.06, 0.7, 2.7, 4.1], "optB88-vdW": [0.49, 0.89, 2.5, 4.2, 5.4], "RPBE": [0.67, 0.99, 1.5, 3.3, 4.6], "bonds_at_the_saddle": "Ti–O 3.06 Å", "log10_prefactor": 12.0}, {"step": "CH3CH(CH2)O* → CH3CH(CH)O* + H*", "times": "2", "rev-vdW-DF2": [0.4, 0.92, 4.6, 6.1, 7.1], "r²SCAN+rVV10": [0.45, 0.99, 3.8, 5.4, 6.6], "optB88-vdW": [0.4, 0.96, 4.2, 5.7, 6.8], "RPBE": [0.51, 1.04, 3.3, 5.0, 6.2], "bonds_at_the_saddle": "C–H 1.76 Å", "log10_prefactor": 14.1}, {"step": "CH3CH(CH3)O* → CH3C(CH3)O* + H*", "times": "2", "values": "as above"}, {"step": "CH3CH(CH)O* → CH3CHCH* + O*", "times": "2", "rev-vdW-DF2": [-1.42, 0.68, 6.3, 7.6, 8.4], "r²SCAN+rVV10": [-1.52, 0.78, 5.2, 6.6, 7.7], "optB88-vdW": [-1.42, 0.64, 6.8, 7.9, 8.8], "RPBE": [-1.13, 0.69, 6.2, 7.4, 8.3], "bonds_at_the_saddle": "C–O 2.07 Å", "log10_prefactor": 13.5}, {"step": "CH3C(CH3)O* → CH3C(CH3)O(g)", "times": "2", "values": "as above"}, {"step": "CH3CHCH* → CH2CHCH* + H*", "times": "2", "rev-vdW-DF2": [0.1, 0.32, 10.4, 10.9, 11.2], "r²SCAN+rVV10": [0.14, 0.33, 10.3, 10.8, 11.1], "optB88-vdW": [0.08, 0.34, 10.2, 10.7, 11.0], "RPBE": [0.13, 0.37, 10.0, 10.5, 10.9], "bonds_at_the_saddle": "C–H 1.67 Å", "log10_prefactor": 13.7}, {"step": "CH2CHCH* → CHCHCH* + H*", "times": "2", "rev-vdW-DF2": [0.11, 0.68, 6.5, 7.5, 8.3], "r²SCAN+rVV10": [0.13, 0.68, 6.4, 7.5, 8.2], "optB88-vdW": [0.14, 0.75, 5.7, 6.9, 7.7], "RPBE": [0.28, 0.84, 4.7, 6.1, 7.0], "bonds_at_the_saddle": "C–H 1.44 Å", "log10_prefactor": 13.5}, {"step": "CHCHCH* → C2H2* + CH*", "times": "2", "rev-vdW-DF2": [0.02, 1.26, 0.6, 2.9, 4.5], "r²SCAN+rVV10": [-0.16, 1.32, 0.0, 2.3, 4.0], "optB88-vdW": [-0.07, 1.28, 0.5, 2.7, 4.3], "RPBE": [-0.02, 1.25, 0.8, 3.0, 4.5], "bonds_at_the_saddle": "C–C 1.92 Å", "log10_prefactor": 13.9}, {"step": "2 CH* → C2H2*", "rev-vdW-DF2": [0.04, 1.18, 0.7, 2.9, 4.4], "r²SCAN+rVV10": [0.25, 1.38, -1.4, 1.1, 2.9], "optB88-vdW": [0.15, 1.29, -0.4, 2.0, 3.6], "RPBE": [-0.13, 1.12, 1.4, 3.4, 4.9], "bonds_at_the_saddle": "C–C 2.20 Å", "log10_prefactor": 13.3}, {"step": "C2H2* → CHC* + H*", "times": "3", "rev-vdW-DF2": [0.58, 1.34, 1.3, 3.4, 5.0], "r²SCAN+rVV10": [0.66, 1.48, -0.3, 2.1, 3.9], "optB88-vdW": [0.64, 1.41, 0.5, 2.8, 4.5], "RPBE": [0.77, 1.52, -0.7, 1.8, 3.6], "bonds_at_the_saddle": "C–H 1.78 Å", "log10_prefactor": 15.2}, {"step": "CHC* → C2* + H*", "times": "3", "rev-vdW-DF2": [0.15, 0.93, 4.2, 5.8, 6.9], "r²SCAN+rVV10": [0.16, 0.99, 3.6, 5.3, 6.5], "optB88-vdW": [0.17, 0.98, 3.7, 5.3, 6.5], "RPBE": [0.21, 1.0, 3.5, 5.2, 6.4], "bonds_at_the_saddle": "C–H 1.62 Å", "log10_prefactor": 14.0}, {"step": "2 H* → H2*", "times": "8", "values": "as above"}, {"step": "H2* → H2(g)", "times": "8", "values": "as above"}, {"step": "Ti* → Ti(s)", "values": "as above"}, {"step": "TiSi2(s) → TiSi(s) + Si*", "times": "2", "reaction_energy_eV": {"rev-vdW-DF2": -0.51, "r²SCAN+rVV10": -0.6, "optB88-vdW": -0.61, "RPBE": -0.53}}, {"step": "1/2 Ti(s) + Si* → 1/2 TiSi2(s)", "times": "2", "values": "as above"}]}, "by_thermodynamics": {"about": "Each reactant's most favourable overall reaction by itself or with the film, whatever its rate, among the calculated solids and this network's gases, by rev-vdW-DF2's free energy at 300 °C.", "Ti(CH3CH(CH3)O)4": {"reaction": "13/3 TiSi2(s) + Ti(CH3CH(CH3)O)4(g) → 2 SiO2(s) + 20/3 SiC(s) + 16/3 TiC(s) + 14 H2(g)", "electronic energy, and free energy at 200, 300 and 400 °C with each gas at 1 bar, in eV": {"rev-vdW-DF2": [-6.44, -15.76, -17.06, -18.38], "r²SCAN+rVV10": [-7.43, -16.75, -18.05, -19.36], "optB88-vdW": [-8.14, -17.47, -18.76, -20.08], "RPBE": [-1.7, -11.02, -12.32, -13.64]}, "agreement": "The functionals agree on the sign at 300 °C, where they differ by up to 6.44 eV, or 39% of its mean size."}, "SiH3Cl": {"reaction": "1/4 TiSi2(s) + SiH3Cl(g) → 3/2 Si(s) + 1/4 TiCl4(g) + 3/2 H2(g)", "electronic energy, and free energy at 200, 300 and 400 °C with each gas at 1 bar, in eV": {"rev-vdW-DF2": [-0.28, -0.62, -0.68, -0.75], "r²SCAN+rVV10": [-0.23, -0.58, -0.64, -0.7], "optB88-vdW": [-0.35, -0.69, -0.76, -0.82], "RPBE": [-0.1, -0.44, -0.5, -0.57]}, "agreement": "The functionals agree on the sign at 300 °C, where they differ by up to 0.26 eV, or 40% of its mean size."}}, "decomposition_in_the_gas": {"method": "Single points in Gaussian bases in our DFT code, on PBE0-D3(BJ) structures, for the single steps that a search with the learned potential OrbMol-v2 found likeliest. Saddles have transition-state theory's rates, and bonds that break without one a ceiling, from rejoining at every collision. The rates are for 10 Pa of the vapour in 100 Pa of N2, and are forward ones alone, so less is lost where the products rejoin. Surfaces, chains and routes of several steps aren't counted, and can be far faster. Against 5 measured rates of silanes' and aluminium alkyls' eliminations at high pressure, the rates were off by a mean factor of 18.1 in ωB97M-V, 19.8 in PBE0-D3(BJ) and 86.0 in r²SCAN-D4. As free-energy barriers, in ωB97M-V, 8 differences between them of over 0.2 eV (0.68 on average) were 29% off, and 100% had the right sign. So ωB97M-V missed our pass mark (tenfold, with differences under 50% off and 85% right in sign). No transition metal's rate was checked, nor the slowing at low pressure. These rates aren't in the simulation.", "Ti(CH3CH(CH3)O)4": {"fastest_at_400_°C": "Ti(CH3CH(CH3)O)4 → TiH(CH3CH(CH3)O)3 + CH3C(CH3)O", "log10 of the calculated channels' forward rate per second at 200, 300 and 400 °C": {"ωB97M-V": [-7.2, -3.5, -0.9], "PBE0-D3(BJ)": [-8.4, -4.5, -1.8], "r²SCAN-D4": [-7.6, -3.8, -1.2], "ωB97M(2)": [-7.8, -4.0, -1.3]}}, "SiH3Cl": {"fastest_at_400_°C": "SiH3Cl → SiHCl + H2", "log10 of the calculated channels' forward rate per second at 200, 300 and 400 °C": {"ωB97M-V": [-16.1, -11.2, -7.7], "PBE0-D3(BJ)": [-14.9, -10.2, -6.9], "r²SCAN-D4": [-14.4, -9.8, -6.6], "ωB97M(2)": [-17.2, -12.1, -8.5], "CCSD(T)": [-16.5, -11.5, -8.0]}}}}, "simulated_growth": {"about": "Simulated every 25 °C. Growth is the metal's atoms a nm² in the last cycle, and counts from 0.15. It's unlimited, as in chemical vapour deposition, if it's over 30 or if a dose of the precursor by itself still deposits over a quarter as much after 200 to 1,900 s of it, on the shared steps, which lack any traps or routes that this cycle's add. That deposit may then still be changing, by tenfold or more. What one reactant deposits otherwise is named at about that share, and etching is a net loss of the metal. Such rates assume an endless supply of gas. Self-limited growth needn't be saturated, since the cycle may clear the residues that stop a reactant by itself. A window is where growth is self-limited, the metal's share of the deposit is within 9 at.% of the film's, the precursor doesn't go on depositing with its residues, and no foreign solid is named. One is named only if it's favoured at the end of every dose (in unlimited growth, of the precursor's), among the elements and the incomplete set of compounds, nearly all binary, that were calculated. The face also has to hold over one atom a nm² of each of its foreign elements, even if only in whole ligands, so a solid may be favoured within a window too. Of several, the one that gains most for each of its atoms is named, though another may be more stable. All four functionals put every checked deposition from a halide, a carbonyl or RuO4 too far uphill, by about half of its enthalpy's mean size, so a lack of growth, or etching, may be false even where they agree.", "doubt": "Any metal from the precursor by itself grows at this compound face's rates, though it would soon cover the face, so such growth may be false. The precursor's carbon has no sink in the model's main runs, so any that stays shuts the face, and limits the growth by assumption. A lack of deposition by the precursor alone, or a window's upper end, is therefore no sign that it's stable. In the other limit, if its carbon can also become graphite with no barrier, which may be too easy, the precursor alone first goes on depositing at 300 °C in rev-vdW-DF2. Only bare C atoms and chains become graphite, so any other fragments can jam the face, and delay that by over 100 K. Near or below the simulated amounts of Si*, DFT's layers rebuild the face or react, so their saturation is unsure, and a real face may go on reacting.", "rev-vdW-DF2": {"°C": [100, 150, 200, 250, 300, 350, 400], "Ti in a cycle": [0, 0, 0, 0, 0, 0, 0], "Si in a cycle": [0, 0, 0, 0.0076, 0, 0, 0], "Ti from the precursor alone, with no sink for its carbon": [0, 0, 0, 0.013, 0, 0, 0], "Ti from the precursor alone, if its residues can form solids, and its carbon graphite, with no barrier": [0, 0, 0, 0.02, 0.19, 0.025, 12], "still_changing_in_the_last_cycle": "250 and 475 to 550 °C", "C left in broken ligands by its first dose": [4.1, 4.2, 0.45, 4.7, 11, 11], "at_400_°C_where_the_cycles_give_no_growth": {"left_on_each_nm2": {"Si*": 17, "C2*": 5.9, "O*": 4.4}, "most_limiting_step": "C* + O* → CO*, in the dose and purge of SiH3Cl. Its barrier on the bare face is 2.01 eV. Made ten times faster both ways, it raises the growth a few cycles later from 0.00056 to 0.0042, the most of 4 tried that pile up no residue. Over the last 20 of 200 more cycles the mean growth is 0.0039 with that haste, and 0.00055 without."}}, "r²SCAN+rVV10": {"°C": [100, 150, 200, 250, 300, 350, 400], "Ti in a cycle": [0, 0, 0, 0, 0, 0, 0], "Si in a cycle": [0, 0, 0, 0, 0, 0, 0], "Ti from the precursor alone, with no sink for its carbon": [0, 0, 0, 0, 0.016, 0, 0], "Ti from the precursor alone, if its residues can form solids, and its carbon graphite, with no barrier": [0, 0, 0, 0, 0.026, 0.14, 0.03], "still_changing_in_the_last_cycle": "300 and 575 to 600 °C", "C left in broken ligands by its first dose": [4.2, 4.1, 3.5, 1.5, 5.8, 7.4, 11], "at_400_°C_where_the_cycles_give_no_growth": {"left_on_each_nm2": {"Si*": 17, "C2*": 5.8, "O*": 4.7}, "most_limiting_step": "C* + O* → CO*, in the dose and purge of SiH3Cl. Its barrier on the bare face is 2.32 eV. Made ten times faster both ways, it raises the growth a few cycles later from 3.5e-06 to 5.3e-06, the most of 3 tried that pile up no residue. Over the last 20 of 200 more cycles the mean growth is 3e-05 with that haste, and 3.1e-06 without."}}, "optB88-vdW": {"°C": [100, 150, 200, 250, 300, 350, 400], "Ti in a cycle": [0, 0, 0, 0, 0, 0, 0], "Si in a cycle": [0, 0, 0, 0, 0, 0, 0], "Ti from the precursor alone, with no sink for its carbon": [0, 0, 0, 0.02, 0, 0, 0], "Ti from the precursor alone, if its residues can form solids, and its carbon graphite, with no barrier": [0, 0, 0, 0.035, 0.65, 3.4, 21], "still_changing_in_the_last_cycle": "225 to 250 and 475 to 500 °C", "C left in broken ligands by its first dose": [4.2, 4.2, 0.44, 4.6, 9.1, 11, 12], "at_400_°C_where_the_cycles_give_no_growth": {"left_on_each_nm2": {"Si*": 17, "C2*": 5.8, "O*": 4.7}, "most_limiting_step": "C* + O* → CO*, in the dose and purge of SiH3Cl. Its barrier on the bare face is 2.08 eV. Made ten times faster both ways, it raises the growth a few cycles later from 0.0012 to 0.013, the most of 31 tried that pile up no residue. Over the last 20 of 200 more cycles the mean growth is 0.0082 with that haste, and 0.0012 without."}}, "RPBE": {"°C": [100, 150, 200, 250, 300, 350, 400], "Ti in a cycle": [0, 0, 0.051, 0.12, 0, 0, 0], "Si in a cycle": [0, 0, 0.1, 0.24, 0, 0, 0], "Ti from the precursor alone, with no sink for its carbon": [0, 0, 0.017, 0, 0, 0, 0], "the same if its residues can form solids": [0, 0, 0.017, 0.0052, 0.45, 3.7], "Ti from the precursor alone, if its residues can form solids, and its carbon graphite, with no barrier": [0, 0, 0.017, 0.46, 2.9, 13, 45], "still_changing_in_the_last_cycle": "225 to 275 and 500 to 550 °C", "earlier_cycles_that_did_grow_where_the_last_doesn't,_if_ten_or_more": {"250 °C": 91, "275 °C": 43, "300 °C": 25, "325 °C": 13}, "C left in broken ligands by its first dose": [0, 0, 0.019, 0.037, 0.13, 1.0, 1.6], "at_200_°C_where_the_cycles_give_no_growth": {"left_on_each_nm2": {"Si*": 14, "Ti(CH3CH(CH3)O)3*": 1.3, "O*": 0.095}, "most_limiting_step": "Ti(CH3CH(CH3)O)3* → Ti(CH3CH(CH3)O)2* + CH3CH(CH3)O*, in the dose and purge of SiH3Cl. Its barrier on the bare face is 1.44 eV. Made ten times faster both ways, it raises the growth a few cycles later from 0.051 to 0.42, the most of 17 tried that pile up no residue. Over the last 20 of 200 more cycles the mean growth is 0.23 with that haste, and 0.047 without."}}, "rev-vdW-DF2, if every adsorbate crowds every other": {"50 to 75 °C": "no growth of TiSi2", "100 to 300 °C": "no growth of TiSi2, with solid SiC favoured", "325 to 600 °C": "no growth of TiSi2, with solid SiO2 favoured", "625 to 650 °C": "no growth of TiSi2"}, "rev-vdW-DF2, if a metal atom can join or leave the film with one halogen, as at a kink": {"50 to 650 °C": "no growth of TiSi2, with solid SiC favoured"}}, "one_simulated_cycle": {"about": "Cycle 100 of rev-vdW-DF2's simulation at 400 °C, on each nm². Only the largest amounts are given.", "doses": [{"dose": "Ti(CH3CH(CH3)O)4", "gases_given_off_less_taken_up": {}, "left_after_its_purge": {"Si*": 17, "C2*": 6.0, "O*": 4.4}, "change_in_solids": {}}, {"dose": "SiH3Cl", "gases_given_off_less_taken_up": {}, "left_after_its_purge": {"Si*": 17, "C2*": 5.9, "O*": 4.4}, "change_in_solids": {}}]}, "simulated_window_up_to_400_°C": {"rev-vdW-DF2": "none", "r²SCAN+rVV10": "none", "optB88-vdW": "none", "RPBE": "none", "agreement": "No functional has one.", "rev-vdW-DF2, if every adsorbate crowds every other": "none", "rev-vdW-DF2, if the steps whose tops weren't found have no barrier": "none", "rev-vdW-DF2, if a metal atom can join or leave the film with one halogen, as at a kink": "none", "self-limited growth, without the window's other conditions": {"rev-vdW-DF2": "none", "r²SCAN+rVV10": "none", "optB88-vdW": "none", "RPBE": "225 °C"}}}